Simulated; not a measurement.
{"title": "Diffusion of B through RhSi, as an interstitial", "series": ["B in silicides, between the sites", "Light impurities in RhSi, between the sites"], "method": "Plane-wave PAW DFT in VASP 6.6.1, in a neutral periodic cell of the ideal crystal, of fixed size, with no spin–orbit coupling. The supercells have no spin, though PBEsol tested the guest's main structures for a moment. The learned potentials PET-OMat-S 1.0 and PET-MAD-S 1.6 proposed structures and shaped the optimiser's steps, and give none of the values. r²SCAN relaxed them with quicker settings: a coarse 2×2×2 k-mesh, a smearing of 0.2 eV, a cutoff of 400 eV, and softer PAW datasets, some with fewer semicore shells. Those also gave the guest's force constants, by central differences with the host held still. Its final energies are single points at 500 eV, with the recommended or harder datasets, on a 5×5×5 mesh in the coarse mesh's density (Harris's energy), extrapolated from a smearing of 0.1 eV to none. For those each structure was given any symmetry that it had within 0.1 Å, and stretched to those datasets' lattice, which was relaxed at 800 eV. r²SCAN+rVV10, PBEsol and RPBE gave single points at those structures on the coarse mesh, stretched to each one's own lattice (for r²SCAN+rVV10 only to first order, by the pressure), and take r²SCAN's correction for the mesh and its force constants. Each relaxed its own gases and elements.", "search": "Between them the potentials found 17 forms and tried 53 paths. r²SCAN's runs on those that could matter numbered 19 for single points, 2 for relaxations and 2 for searches for saddles. Each new saddle that converged was followed down to its ends. Twenty random cases were searched again, harder and from another seed but with the same potentials. They gave no path that was over 0.02 eV (1%) lower. The guest may push out a host atom that stays near, but the crystal has no other defect. In a real film, grain boundaries are often much faster than the lattice.", "definitions": "A migration barrier is the highest saddle of the lowest path found on which the guest can travel without end in those directions, over its lowest form. Directions are on the conventional cell's three axes. The diffusivity is a lone interstitial's, from harmonic transition-state theory for each hop found, summed over the crystal's network of them. It counts only the guest's own vibrations, and leaves out the host's, tunnelling, recrossing, expansion, melting and changes of phase. The theory fails where a barrier is under a few kT, and an error of 0.1 eV is 0.75 decades at 400 °C. The activation energy and D₀ are those of the tangent to ln D against 1/kT. The permeability is the interstitials' steady flux times a film's thickness, with 1 bar of each named gas on one side and no guest on the other. It assumes a dilute solution, surfaces in equilibrium with the gases, and that no compound of the guest forms, so under a reactive gas it's only a coefficient, to be scaled down to the guest's real activity. A relaxation volume is the defect's swelling of the crystal at a fixed shape: the rise in the cell's pressure times its volume, over the bulk modulus for an even scaling of the perfect crystal. A free crystal's can differ much where the crystal is anisotropic or its atoms shift under pressure, and a small one even in sign. The strain energy is roughly what the even swelling would release, and hasn't been taken off.", "known_errors": "The main method was set against measurements of B, C, N or O in compounds: 1 of its activation energies was off by 8% (0.17 eV too high). That had too few cases for a verdict. Any other quantity here is unchecked. In tests, a still finer mesh moved barriers by up to 0.04 eV (3%) in eight cases, harder datasets at 600 eV by up to 0.01 eV (1%) in six, and a self-consistent density by as much in five. The fine mesh's own correction can be 0.2 eV (about 10%), so the path that the coarse one chose may not be quite the lowest. The cell's size wasn't tested. Relaxation volumes come from the coarse mesh, and were up to 12% off for five interstitials, and probably about 20% for copper's vacancy, though one doubtful test gave 50%. A hop that seemed to lie well under the highest had only one single point, which can miss its top.", "host": {"name": "RhSi", "structure": "MnP type", "space_group": "Pnma (62)", "r²SCAN lattice constants, Å": [5.548, 3.093, 6.38], "r²SCAN bulk modulus, under a uniform stretch with no relaxation, GPa": 228, "supercell": "96 sites, about 11 Å or more from their images", "formation energy, eV per atom": {"r²SCAN": -0.84, "r²SCAN+rVV10": -0.85, "PBEsol": -0.89, "RPBE": -0.8}, "r²SCAN mean Bader charges, e": {"Rh": -0.83, "Si": 0.83}}, "traps": "In r²SCAN, the Rh vacancy binds this guest by 0.58 eV. In r²SCAN, the Si vacancy binds this guest by 2.43 eV. Such traps lower the effective diffusivity, but not the steady permeation by interstitials.", "values": {"migration barrier along [1 0 0], eV": {"static": {"r²SCAN": 0.89, "r²SCAN+rVV10": 0.94, "PBEsol": 1.05, "RPBE": 0.85}, "with zero-point energies": {"r²SCAN": 0.89, "r²SCAN+rVV10": 0.94, "PBEsol": 1.05, "RPBE": 0.85}}, "migration barrier in all three dimensions, eV": {"static": {"r²SCAN": 1.52, "r²SCAN+rVV10": 1.55, "PBEsol": 1.63, "RPBE": 1.46}, "with zero-point energies": {"r²SCAN": 1.49, "r²SCAN+rVV10": 1.52, "PBEsol": 1.59, "RPBE": 1.43}}, "agreement": "r²SCAN, r²SCAN+rVV10, PBEsol and RPBE put the lowest static barrier from 0.85 to 1.05 eV, a spread of 22% of r²SCAN's value.", "diffusivity in the fastest direction": {"direction, in r²SCAN at 400 °C": "along [1 0 0]", "log₁₀ D, with D in m²/s": {"100 °C": {"r²SCAN": -18.4, "r²SCAN+rVV10": -19.0, "PBEsol": -20.6, "RPBE": -17.9}, "400 °C": {"r²SCAN": -13.0, "r²SCAN+rVV10": -13.4, "PBEsol": -14.2, "RPBE": -12.7}, "800 °C": {"r²SCAN": -10.6, "r²SCAN+rVV10": -10.8, "PBEsol": -11.3, "RPBE": -10.4}}, "activation energy at 400 °C, eV": {"r²SCAN": 0.89, "r²SCAN+rVV10": 0.94, "PBEsol": 1.06, "RPBE": 0.85}, "log₁₀ D₀ at 400 °C, with D₀ in m²/s": {"r²SCAN": -6.4, "r²SCAN+rVV10": -6.4, "PBEsol": -6.3, "RPBE": -6.4}}, "diffusivity in the slowest direction": {"direction, in r²SCAN at 400 °C": "along [0 1 0]", "log₁₀ D, with D in m²/s": {"100 °C": {"r²SCAN": -26.6, "r²SCAN+rVV10": -27.0, "PBEsol": -28.0, "RPBE": -25.8}, "400 °C": {"r²SCAN": -17.6, "r²SCAN+rVV10": -17.8, "PBEsol": -18.3, "RPBE": -17.1}, "800 °C": {"r²SCAN": -13.4, "r²SCAN+rVV10": -13.5, "PBEsol": -13.9, "RPBE": -13.1}}, "activation energy at 400 °C, eV": {"r²SCAN": 1.5, "r²SCAN+rVV10": 1.53, "PBEsol": 1.61, "RPBE": 1.44}, "log₁₀ D₀ at 400 °C, with D₀ in m²/s": {"r²SCAN": -6.3, "r²SCAN+rVV10": -6.3, "PBEsol": -6.3, "RPBE": -6.3}}, "log₁₀ of the permeability in the fastest direction, in atoms m⁻¹ s⁻¹": {"under B₂H₆ and H₂": {"100 °C": {"r²SCAN": -2.4, "r²SCAN+rVV10": -1.7, "PBEsol": -3.5, "RPBE": -1.4}, "400 °C": {"r²SCAN": 11.0, "r²SCAN+rVV10": 11.4, "PBEsol": 10.4, "RPBE": 11.5}, "800 °C": {"r²SCAN": 17.3, "r²SCAN+rVV10": 17.6, "PBEsol": 16.9, "RPBE": 17.7}}}}, "the lowest form, in r²SCAN": {"form": "The guest lies 2.01 Å from the nearest site, which is one of Si.", "guest's nearest atoms' distances, Å": {"Si": [2.13, 2.18, 2.18, 2.59], "Rh": [2.15, 2.15, 2.29, 2.29, 2.33]}, "guest's Bader charge, e": -0.41, "guest's Bader volume, Å³": 7.4, "quanta of the guest's vibrations, meV": [44, 65, 73], "relaxation volume, Å³": 5.7, "strain energy of the fixed cell, eV": 0.02, "atoms around the guest (x y z from it, Å)": "Si 0.37 0.00 -2.10; Rh 1.30 1.63 -0.49; Rh 1.30 -1.63 -0.49; Si -0.49 1.66 1.32; Si -0.49 -1.66 1.32; Rh -1.41 1.51 -0.98; Rh -1.41 -1.51 -0.98; Rh 1.22 0.00 1.98; Si -2.53 0.00 0.54; Si 3.11 0.00 0.43; Rh -1.51 0.00 2.78"}, "the highest saddle for travel along [1 0 0], in r²SCAN": {"on a hop in which": "the guest moves 2.37 Å", "form": "The guest lies 1.58 Å from the nearest site, which is one of Si.", "guest's nearest atoms' distances, Å": {"Rh": [1.94, 1.94], "Si": [1.97, 2.16]}, "guest's Bader charge, e": -0.27, "guest's Bader volume, Å³": 8.0, "quanta of the guest's vibrations across the path, meV": [77, 99], "relaxation volume, Å³": 9.8, "strain energy of the fixed cell, eV": 0.05, "atoms around the guest (x y z from it, Å)": "Rh -0.63 1.83 0.14; Rh -0.63 -1.83 0.14; Si 1.47 0.00 1.31; Si -1.70 0.00 -1.33; Rh 2.11 1.54 -0.39; Rh 2.11 -1.54 -0.39; Si 0.40 1.58 -2.15; Si 0.40 -1.58 -2.15; Rh -0.57 0.00 2.64; Si -2.38 1.58 1.82; Si -2.38 -1.58 1.82"}, "the highest saddle for travel in all three dimensions, in r²SCAN": {"on a hop in which": "the guest moves 2.64 Å and an atom of Si moves 1.4 Å", "form": "The guest lies 1.01 Å from the nearest site, which is one of Si. Site with no atom of its own within 0.7 Å: Si (1.0 Å from the guest). An atom of Si (2.2 Å from the guest) lies off the sites, or shares one.", "guest's nearest atoms' distances, Å": {"Rh": [2.16, 2.19, 2.3, 2.36], "Si": [2.18, 2.21, 2.26]}, "guest's Bader charge, e": -0.29, "guest's Bader volume, Å³": 8.5, "quanta of the guest's vibrations across the path, meV": [52, 66], "relaxation volume, Å³": 7.6, "strain energy of the fixed cell, eV": 0.03, "atoms around the guest (x y z from it, Å)": "Rh -1.00 -0.51 1.85; Si 0.13 2.15 -0.34; Rh 1.73 -0.54 1.23; Si -2.08 -0.64 -0.38; Si 0.02 -2.23 0.37; Rh -0.98 0.82 -1.92; Rh 1.76 0.81 -1.35; Rh -1.00 -2.17 -1.91; Si 0.76 -0.69 -2.93; Rh 1.79 -2.17 -1.32; Rh -1.00 2.52 1.82; Si -2.21 2.48 -0.44; Rh 1.81 2.54 1.28"}, "path": {"about": "These hops can be repeated without end, with any steps between forms that differ by under 0.35 Å, which are taken to have no barrier and aren't listed. Energies here are r²SCAN's with the quicker settings, which can be 0.1 eV or more off, over form A, which is the lowest. A form with no energy wasn't fully relaxed in DFT, and its shape may be a learned potential's.", "forms": {"A": {"energy, eV": 0.0, "form": "The guest lies 2.01 Å from the nearest site, which is one of Si.", "guest's nearest atoms' distances, Å": {"Si": [2.13, 2.18, 2.18, 2.59], "Rh": [2.15, 2.15, 2.29, 2.29, 2.33]}}, "B": {"energy, eV": 0.14, "form": "The guest lies 1.66 Å from the nearest site, which is one of Rh.", "guest's nearest atoms' distances, Å": {"Rh": [1.94, 1.94, 2.06], "Si": [2.18, 2.2, 2.49, 2.49]}}}, "hops": [{"from": "A", "to": "B", "top, eV": null, "note": "No saddle was shown to join these forms. The path is a learned potential's or a straight one, which DFT checked only by single points."}, {"from": "B", "to": "A", "in which": "the guest moves 2.37 Å", "top, eV": 0.92}]}, "run_times": ["a perfect crystal, relaxed in r²SCAN in VASP, 5 runs (1 to 12 atoms): 74 to 798 s each on 32 vCPUs (AMD EPYC, Intel Xeon).", "a perfect crystal, relaxed in PBEsol in VASP, 4 runs (1 to 12 atoms): 35 to 871 s each on 32 vCPUs (AMD EPYC, Intel Xeon).", "a perfect crystal, relaxed in RPBE in VASP, 4 runs (1 to 12 atoms): 33 to 581 s each on 32 vCPUs (AMD EPYC, Intel Xeon).", "a perfect crystal, relaxed in r²SCAN+rVV10 in VASP, 4 runs (1 to 12 atoms): 77 to 952 s each on 32 vCPUs (AMD EPYC, Intel Xeon).", "a reference gas, relaxed in r²SCAN in VASP, with its vibrations, 2 runs (2 to 8 atoms): 197 to 926 s each on 16 vCPUs (AMD EPYC).", "a reference gas, relaxed in PBEsol in VASP, with its vibrations, 2 runs (2 to 8 atoms): 195 to 347 s each on 16 vCPUs (AMD EPYC).", "a reference gas, relaxed in RPBE in VASP, with its vibrations, 2 runs (2 to 8 atoms): 90 to 338 s each on 16 vCPUs (AMD EPYC).", "a reference gas, relaxed in r²SCAN+rVV10 in VASP, with its vibrations, 2 runs (2 to 8 atoms): 550 to 2,376 s each on 16 vCPUs (AMD EPYC).", "single points in r²SCAN and r²SCAN+rVV10 in VASP, with Bader charges by critic2, and r²SCAN's levels on the fine mesh, 5 runs (96 to 97 atoms): 2,313 to 3,798 s each on 32 vCPUs (AMD EPYC, Intel Xeon).", "a PBEsol single point in VASP, on the coarse mesh, 5 runs (96 to 97 atoms): 367 to 566 s each on 16 vCPUs (AMD EPYC, Intel Xeon).", "a RPBE single point in VASP, on the coarse mesh, 5 runs (96 to 97 atoms): 416 to 855 s each on 16 vCPUs (AMD EPYC, Intel Xeon).", "a search for forms and paths with the learned potential PET-OMat-S 1.0, which only proposes structures (97 atoms): 317 s on 8 vCPUs (Intel Xeon).", "a search for forms and paths with the learned potential PET-MAD-S 1.6, which only proposes structures (97 atoms): 473 s on 8 vCPUs (Intel Xeon).", "the choice of the next runs, with any further paths from the learned potential PET-OMat-S 1.0, 4 runs: 2 to 3 s each on 4 vCPUs (AMD EPYC, Intel Xeon).", "a r²SCAN single point in VASP, to screen a proposed structure, 19 runs (97 atoms): 250 to 709 s each on 16 vCPUs (AMD EPYC, Intel Xeon).", "a r²SCAN relaxation in VASP, with the guest's force constants, 2 runs (97 atoms): 1,068 to 1,432 s each on 32 vCPUs (AMD EPYC).", "a r²SCAN search for a saddle in VASP, with the guest's force constants and a descent to its ends, 2 runs (97 atoms): 4,629 to 5,549 s each on 32 vCPUs (AMD EPYC, Intel Xeon).", "PBEsol single points in VASP, with and without spin, 2 runs (97 atoms): 834 to 1,368 s each on 16 vCPUs (AMD EPYC, Intel Xeon)."]}